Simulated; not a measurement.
{"step": "SiF(CH3)2* → Si(CH3)2* + F*", "face": "Mo(110)", "about": "Part of a network of reactions for the thermal atomic layer deposition of Mo on itself. The slab was cut from the crystal at rev-vdW-DF2's lattice (a = 3.149 Å), and is 6.7 Å thick, with its lowest 50% of atoms held. In rev-vdW-DF2's tests of this slab with Cl, CO and an adatom, a finer k-mesh than the energies' moved an energy of adsorption by up to 0.03 eV (1.5%), a wider cell (where the site was the same) by 0.02 eV (0.8%), and more held layers by 0.02 eV (0.9%), where the percentages are of those energies' mean size. ", "method": "Plane-wave PAW DFT in our DFT code. rev-vdW-DF2 made the structures and vibrations, from starts that learned potentials proposed, and r²SCAN+rVV10, optB88-vdW and RPBE are single points on those structures. optB88-vdW is close kin to rev-vdW-DF2, so their agreement shows little, and RPBE has no dispersion, so it binds large fragments too weakly. A star marks what is adsorbed. Each fragment is alone in its cell on a clean face, where a film that grows is crowded and rough. Energies are electronic, with no zero-point energy unless they say so. The slab is Mo64, with its lowest 32 atoms held, in a cell of 1.12 nm² by 25 Å, with a dipole correction. Its k-mesh is 2×2 shifted for structures and 3×3 for energies, which are extrapolated from a Gaussian smearing of 0.2 eV. Each energy had a search for lower electronic states. rev-vdW-DF2's also tested for a magnet, and the other methods have spin only where it found one. Wavenumbers are with the slab held still, so by the reduced mass the stretch of a bond to one of its atoms is too low, by up to about half where that atom is much the lighter. Reactants and products are each at their lowest found, and apart, from runs that aren't among those timed here. Atoms count as bonded within 1.22 times the sum of their covalent radii plus 0.1 Å, and hollows of different stacking aren't told apart.", "search": "The learned potential PET-MAD began 18 scans and 40 guesses with the bonds half made, and refined the lowest, which it also tried at 24 other places. Another learned potential climbed from 32 copies of the lowest tops. DFT tried 3 of the lowest paths, and a lower one may exist. Moves between sites and conformers are taken to be faster than the step. One calculator jumped between all these structures, which is the likely cause of any warning on its trajectory's energy.", "known_errors": ["Against 15 barriers of small molecules on Ru, Rh, Ir and NiAl, derived from measurements (three are those of functionals that match molecular beams, one of them RPBE), the mean absolute error was 0.41 eV (46% of the mean size) in rev-vdW-DF2, 0.50 (55%) in r²SCAN+rVV10, 0.35 (39%) in optB88-vdW and 0.16 (18%) in RPBE. On average rev-vdW-DF2 put the 7 from the gas 0.56 eV (77%) too low, the 5 splittings on the surface 0.29 eV (31%) too low and the 3 recombinations 0.28 eV (22%) too high. In rev-vdW-DF2, 29 differences between them of over 0.2 eV (0.87 on average) were 58% off, and 86% had the right sign. So rev-vdW-DF2 missed our pass mark (0.2 eV and 25%, with differences under 50% off and 85% right in sign). RPBE met it. Trends between faces are barely tested. No measured case had a halogen, a precursor or a large ligand, or was on Mo or a silicide.", "A random 162 steps were searched again on PET-MAD alone, about three times as hard and from another seed. In rev-vdW-DF2 its top was over 0.1 eV lower (about 14% of a typical barrier) in 24, and that much higher in 11. Only 10 of the lower ones were converged saddles that lead to the products, and those were at most 0.5 eV lower.", "As a test of the program alone, VASP made r²SCAN+rVV10 single points on the same structures for 1099 steps of smaller fragments without spin. Its barriers differed from our DFT code's by a mean 0.004 eV (0.6% of their mean size), and by at most 0.03."], "outcome": "The top is a saddle that was converged on DFT's forces, with a negative curvature along its mode. DFT relaxations from its two sides gave the structures before and after it. Those could stop at 0.05 eV/Å, so either may be a shelf and no true minimum.", "top_above_the_reactants_eV": {"rev-vdW-DF2": 0.51, "r²SCAN+rVV10": 0.55, "optB88-vdW": 0.51, "RPBE": 0.59, "range": "0.08 eV, 15% of their mean size (0.04 eV without RPBE)"}, "reaction_energy_eV": {"rev-vdW-DF2": 0.08, "r²SCAN+rVV10": 0.03, "optB88-vdW": 0.1, "RPBE": 0.13, "range": "0.10 eV, of values near zero (0.07 eV without RPBE)", "signs": "too near zero to tell"}, "rates": {"about": "By transition-state theory, at kT/h over the highest in free energy of the top and the two sides, with no tunnelling, diffusion or count of equivalent paths. Where two fragments meet, a constant is per site, and is to be multiplied by both coverages. The adsorbate's atoms vibrate harmonically on a rigid slab, with imaginary modes and those under 50 cm⁻¹ raised to that, which understates the entropy of what is loosely bound.", "°C": [200, 300, 400], "forward": {"rev-vdW-DF2_zero_point_change_to_the_top_eV": -0.04, "rev-vdW-DF2_prefactor_over_the_top_at_300_°C_per_s": "1.2e+13", "log10_rate_constant_per_s": {"rev-vdW-DF2": [8.0, 8.9, 9.6], "r²SCAN+rVV10": [7.6, 8.6, 9.3], "optB88-vdW": [8.1, 9.0, 9.6], "RPBE": [7.2, 8.3, 9.0], "range": [0.9, 0.7, 0.6], "range_without_RPBE": [0.5, 0.4, 0.3]}}, "backward": {"rev-vdW-DF2_zero_point_change_to_the_top_eV": -0.01, "rev-vdW-DF2_prefactor_over_the_top_at_300_°C_per_s": "4.4e+12", "log10_rate_constant_per_s": {"rev-vdW-DF2": [8.1, 8.9, 9.5], "r²SCAN+rVV10": [7.1, 8.1, 8.8], "optB88-vdW": [8.4, 9.2, 9.7], "RPBE": [7.8, 8.7, 9.3], "range": [1.3, 1.1, 0.9], "range_without_RPBE": [1.3, 1.1, 0.9]}}}, "in_rev-vdW-DF2": {"apart": {"SiF(CH3)2*": "C to 1 Mo; H to 1 Mo; Si to 3 Mo; F to 1 Mo", "Si(CH3)2*": "Si to 4 Mo; C to 1 Mo", "F*": "F to 3 Mo"}, "along_the_path": {"before": {"eV_against_the_top_on_the_structures_mesh": -0.48, "parting_Si5–F10_Å": 1.72, "bonded": "C to 1 Mo; H to 1 Mo; Si to 3 Mo; F to 1 Mo"}, "top": {"eV_against_the_top_on_the_structures_mesh": 0.0, "parting_Si5–F10_Å": 2.38, "bonded": "Si to 3 Mo; F to 2 Mo"}, "after": {"eV_against_the_top_on_the_structures_mesh": -0.12, "parting_Si5–F10_Å": 3.12, "bonded": "C to 1 Mo; H to 1 Mo; Si to 3 Mo; F to 3 Mo"}}, "at_the_top": {"bonds_to_the_slab_Å": {"Si5–Mo(s)": [2.46, 2.79, 2.93], "F10–Mo(s)": [2.2, 2.25]}, "own_bonds_Å": {"C1–Si5": 1.91, "Si5–C6": 1.88}, "bader_charge_e": -0.71, "bader_charges_e": {"C1": -0.75, "Si5": 1.37, "C6": -0.71, "F10": -0.75}, "work_function_eV": {"clean": 4.84, "with_it": 4.31}, "d_band_centre_of_the_bonded_atoms_when_clean_eV": -0.21, "largest_move_of_a_slab_atom_Å": 0.1, "wavenumbers_cm-1": "115i 63 81 91 97 154 174 188 208 261 295 348 615 653 687 712 727 831 1212 1265 1303 1384 1398 1400 2623 2935 2942 3007 3013 3040", "structure_Å": "C1 0.00 0.00 2.76; H2 -0.17 0.88 3.40; H3 0.46 -0.81 3.35; H4 0.80 0.35 2.05; Si5 -1.72 -0.58 2.16; C6 -2.53 -1.21 3.74; H7 -3.50 -1.67 3.53; H8 -1.87 -1.95 4.23; H9 -2.68 -0.37 4.43; F10 -0.62 -2.66 1.78; Mo(s) -2.84 -0.01 0.05; Mo(s) -1.95 -2.57 0.04; Mo(s) -0.04 0.06 0.03; Mo(s) 0.83 -2.66 0.07"}}, "run_times": ["a search for a fragment's poses with the learned potential PET-MAD (74 atoms): 312 s on 16 vCPUs (Intel Xeon).", "a search for a step's saddles with the learned potential PET-MAD (74 atoms): 448 s on 16 vCPUs (AMD EPYC).", "rev-vdW-DF2 search for a saddle and its ends in our DFT code, with the learned potential PET-MAD choosing the steps (74 atoms): 1,323 s on 16 vCPUs (Intel Xeon).", "rev-vdW-DF2 relaxation of a slab in our DFT code (64 atoms): 29 s on 16 vCPUs (AMD EPYC).", "rev-vdW-DF2 single point on a slab in our DFT code, with a search for lower electronic states, 3 runs (64 to 74 atoms): 20 to 435 s each on 16 vCPUs (AMD EPYC, Intel Xeon).", "r²SCAN+rVV10 single point on a slab in our DFT code, with a search for lower electronic states, 2 runs (64 to 74 atoms): 166 to 192 s each on 16 vCPUs (AMD EPYC).", "optB88-vdW single point on a slab in our DFT code, with a search for lower electronic states, 2 runs (64 to 74 atoms): 41 to 83 s each on 16 vCPUs (AMD EPYC, Intel Xeon).", "RPBE single point on a slab in our DFT code, with a search for lower electronic states, 2 runs (64 to 74 atoms): 45 to 53 s each on 16 vCPUs (AMD EPYC).", "searches for saddles and their ends with a learned potential, and not DFT (74 atoms): 16 s on one shared H100.", "rev-vdW-DF2 force constants of an adsorbate by finite differences in our DFT code, 2 runs (74 atoms): 435 to 446 s each on 16 vCPUs (AMD EPYC)."]}